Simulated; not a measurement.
{"material": "amorphous SiO₂/largely crystalline HfO₂ with an oxide layer of 75% Zr and 25% Y", "family": "dipole layers between amorphous silica and largely crystalline hafnia", "design": {"dopant": "Y", "codopant": "Zr", "share": 75}, "added_cations_1e14_per_cm2": {"Y": 1.81, "Zr": 5.44}, "method": "Learned potentials made this structure. NEP89 quenched the two films, and PET-MAD relaxed them, and then, with every mass set to 25 u, melted the middle of the stack at 5000 K, held it at 3200 K for 4.5 ps, cooled it to 1400 K in 9 ps and then to 100 K, and relaxed it. r²SCAN at 500 eV (PAW, Γ point, dipole correction) then relaxed it for up to 12 steps, towards 0.12 eV/Å. Atoms tagged 0 stayed where the potentials put them, and those tagged 2 moved as one body. The undoped stacks' and crystalline oxides' values were calculated beforehand in the DFT code, with the same PAW files. A threshold shift is the vacuum step of a blank, which is the same stack with a layer of HfO₂, less this stack's.", "check_against_measurements": "This method missed its check: for six elements, differences between mean shifts were 0.32 V off, where 0.25 was allowed and predicting no change gives 0.44. That supports a large change's direction, and not its size. The other quantities are unchecked. Measured with Y alone, in other stacks: −0.14 V for 0.1 nm of its oxide, and −0.22 V for 0.7 nm (Zheng et al., IEEE Transactions on Electron Devices, 2022). No measured shift was compared for Zr.", "limits": "There is no silicon channel, gate metal or fixed charge, and the layer was put at the interface by hand. The potentials have no explicit long-range electrostatics. PET-MAD's energies favour large dipoles more than r²SCAN's do, so it probably exaggerates differences between layers. The slab's free faces can set its gap. The melt's height is fixed by an assumed volume for each oxide, which the added thickness mostly repeats.", "note": "This is one small glass. Its step scatters from glass to glass by 0.6 to 1.2 V, depending on the layer, so only the mean of many is a prediction. A state's shares are as the DFT code divides it among the atoms, and another division would give other shares.", "zero_of_the_shifts": "The blank only adds HfO₂ to HfO₂, which should shift nothing, yet its vacuum step lies 0.26 ± 0.05 V from that of the stack with no layer, for an unknown cause. So the zero of these shifts is unsure by about that much, and those from the blank were mostly more negative than the measured ones. This layer's mean shift is negative from the blank and positive from the stack with no layer, so the calculation doesn't show which way it moves a threshold.", "threshold_shift_of_all_cells_V": {"mean": -0.12, "standard_error": 0.061, "cells": 127, "mean_from_the_stack_with_no_layer": 0.141}, "r2SCAN": {"vacuum_step_hafnia_less_silica_eV": -1.024, "slab_gap_eV": 3.95, "highest_filled_state_shares": {"O": 0.95, "Si": 0.01, "Hf": 0.01, "Zr": 0.02, "Y": 0.0}, "lowest_empty_state_shares": {"O": 0.35, "Si": 0.0, "Hf": 0.07, "Zr": 0.56, "Y": 0.01}, "threshold_shift_V": -0.568, "largest_force_left_eV_per_angstrom": 0.057, "dopants": {"Y": {"effective_coordination_number": 5.38, "oxygen_bond_angstrom": 2.241, "share_of_its_oxygens_on_Si": 0.45, "share_of_its_oxygens_on_Hf": 0.0}, "Zr": {"effective_coordination_number": 5.11, "oxygen_bond_angstrom": 2.081, "share_of_its_oxygens_on_Si": 0.1, "share_of_its_oxygens_on_Hf": 0.52}}, "Si_O_Si_bridges": 46, "oxygens_on_one_Si": 4, "O_O_bonds": 0}, "structure_from_the_learned_potentials": {"cell_angstrom": [10.5, 10.5, 29.0], "elements": "O O O Si O O Si O O Si Si Si O O Si Si O Si O Si O Si Si Si O O Si O Si O O O Si Si O O Si O O Si O O Si O O O O O O O O O O Si O Si Si O O Si O O O O O O O O Si O O O O O O O Hf Hf Hf Hf Hf Hf O Hf O Hf O O O O Hf O Hf O O O Hf O O Hf O O O O O O Hf Hf O O O O Hf Hf O O O O O O O O O O Hf O O O O O Hf Hf Hf Hf O Hf O Hf O O O O O Hf O O Zr O O Y O O Zr Zr Zr O O O O O O Zr Zr Y O O O", "tags": "10010000100000111011110111110010001010000100001011110011000110000111010121122221211111121222112222112211111121212121211121222121221122221212122111111111111111111111111", "positions_angstrom": [[3.211, 1.564, 12.192], [1.394, 6.51, 7.316], [8.62, 4.161, 5.059], [0.58, 6.432, 10.739], [8.257, 10.079, 8.599], [5.277, 7.773, 5.531], [3.845, 8.242, 6.099], [9.301, 0.424, 6.497], [4.958, 8.333, 10.054], [4.896, 7.31, 8.809], [1.675, 0.043, 8.685], [8.517, 4.153, 8.187], [9.757, 8.275, 7.23], [2.667, 0.768, 7.648], [8.384, 10.198, 10.307], [7.15, 2.44, 10.88], [3.072, 1.959, 15.357], [6.628, 7.547, 6.385], [4.346, 5.894, 9.441], [2.513, 0.15, 11.731], [4.057, 2.126, 9.797], [6.694, 9.561, 12.961], [4.367, 3.67, 6.102], [4.45, 8.204, 11.592], [9.797, 9.572, 10.849], [9.951, 5.562, 11.586], [8.357, 5.111, 11.17], [0.973, 7.704, 11.658], [2.022, 5.938, 5.934], [6.277, 7.185, 7.952], [7.324, 9.619, 11.426], [3.202, 4.806, 5.967], [3.911, 0.792, 6.637], [8.727, 9.536, 7.148], [6.532, 2.706, 9.383], [3.847, 7.892, 7.703], [0.13, 9.047, 12.183], [3.892, 2.138, 5.679], [4.679, 3.568, 7.691], [0.535, 7.675, 8.037], [0.061, 2.708, 6.228], [8.046, 3.574, 11.599], [7.195, 4.681, 5.729], [7.486, 8.92, 6.317], [1.434, 8.998, 8.281], [0.747, 5.16, 5.217], [7.512, 8.897, 14.183], [3.81, 9.864, 5.856], [10.461, 6.991, 9.38], [8.217, 1.261, 10.673], [5.684, 8.267, 12.611], [3.863, 4.122, 11.485], [7.202, 4.192, 7.267], [10.064, 4.243, 5.879], [7.404, 6.073, 11.97], [3.487, 5.533, 10.784], [5.148, 2.332, 8.62], [7.341, 6.294, 5.668], [0.371, 0.977, 8.484], [4.228, 2.54, 11.352], [2.171, 0.17, 10.179], [2.702, 7.331, 5.344], [9.688, 4.899, 7.33], [8.979, 2.593, 8.304], [5.714, 4.137, 5.251], [1.888, 5.516, 10.495], [5.78, 2.313, 11.77], [8.337, 5.01, 9.544], [9.943, 1.676, 7.352], [3.768, 6.75, 11.826], [5.21, 1.019, 7.633], [3.55, 9.458, 11.976], [9.988, 0.82, 23.941], [8.135, 9.33, 18.048], [10.013, 4.338, 20.244], [1.239, 3.213, 21.925], [2.992, 4.63, 22.406], [1.239, 1.968, 23.513], [8.245, 7.212, 23.516], [9.948, 5.546, 18.569], [6.491, 4.631, 22.406], [8.243, 2.84, 19.77], [6.46, 1.824, 19.938], [8.277, 8.195, 19.785], [3.004, 7.211, 16.782], [2.937, 0.235, 18.56], [3.158, 7.053, 20.073], [8.25, 8.462, 21.933], [8.208, 4.237, 18.309], [1.241, 5.741, 22.126], [9.992, 9.876, 22.419], [1.242, 8.462, 21.933], [1.135, 2.902, 19.696], [0.648, 3.878, 17.923], [9.995, 8.509, 23.895], [2.99, 8.51, 23.889], [8.24, 1.965, 23.511], [2.988, 3.263, 23.881], [10.089, 9.858, 16.349], [6.617, 5.522, 18.739], [9.989, 3.261, 23.886], [4.74, 0.492, 22.122], [1.319, 6.324, 18.605], [9.953, 7.032, 20.06], [6.553, 9.611, 20.209], [4.734, 9.392, 18.421], [4.87, 8.122, 19.945], [3.267, 5.656, 18.5], [4.742, 5.745, 22.118], [4.955, 4.306, 18.41], [6.488, 3.262, 23.877], [2.92, 4.332, 20.087], [2.988, 9.879, 22.415], [6.435, 0.345, 18.453], [2.995, 6.068, 23.934], [6.587, 4.325, 20.344], [8.242, 0.488, 22.127], [10.338, 7.246, 16.404], [2.845, 1.813, 19.967], [10.012, 1.746, 19.895], [2.99, 0.822, 23.937], [8.226, 1.36, 18.189], [1.238, 0.49, 22.128], [4.738, 3.218, 21.922], [6.49, 9.879, 22.414], [8.267, 6.756, 18.182], [6.492, 6.068, 23.933], [4.627, 1.427, 18.293], [8.246, 3.213, 21.925], [8.243, 5.741, 22.122], [9.926, 0.19, 18.349], [4.662, 2.875, 19.786], [4.739, 1.968, 23.507], [4.743, 7.214, 23.512], [9.991, 6.066, 23.938], [9.992, 4.628, 22.41], [2.989, 4.526, 16.756], [1.242, 7.213, 23.517], [1.236, 9.198, 18.301], [6.493, 8.51, 23.886], [2.945, 9.583, 20.277], [4.741, 8.467, 21.93], [6.488, 0.822, 23.935], [1.304, 7.972, 19.89], [1.245, 1.39, 17.946], [2.955, 10.028, 16.576], [8.494, 8.207, 16.056], [1.269, 4.55, 14.79], [1.173, 10.271, 12.556], [6.566, 6.676, 13.93], [5.839, 0.321, 13.482], [4.29, 8.954, 14.774], [1.302, 8.7, 16.174], [1.746, 3.125, 16.201], [4.49, 0.404, 15.031], [1.738, 7.438, 14.537], [4.692, 5.794, 14.547], [9.89, 9.605, 20.132], [5.826, 10.46, 16.431], [8.471, 6.412, 14.918], [6.603, 7.009, 20.173], [2.911, 5.903, 15.165], [4.796, 8.38, 16.6], [10.363, 6.381, 14.022], [9.927, 8.496, 13.491], [6.541, 7.562, 16.209], [4.993, 6.806, 18.272]]}, "structure_after_r2SCAN": {"cell_angstrom": [10.5, 10.5, 29.0], "elements": "O O O Si O O Si O O Si Si Si O O Si Si O Si O Si O Si Si Si O O Si O Si O O O Si Si O O Si O O Si O O Si O O O O O O O O O O Si O Si Si O O Si O O O O O O O O Si O O O O O O O Hf Hf Hf Hf Hf Hf O Hf O Hf O O O O Hf O Hf O O O Hf O O Hf O O O O O O Hf Hf O O O O Hf Hf O O O O O O O O O O Hf O O O O O Hf Hf Hf Hf O Hf O Hf O O O O O Hf O O Zr O O Y O O Zr Zr Zr O O O O O O Zr Zr Y O O O", "tags": "10010000100000111011110111110010001010000100001011110011000110000111010121122221211111121222112222112211111121212121211121222121221122221212122111111111111111111111111", "positions_angstrom": [[3.222, 1.546, 12.17], [1.394, 6.51, 7.316], [8.62, 4.161, 5.059], [0.613, 6.41, 10.68], [8.257, 10.079, 8.599], [5.277, 7.773, 5.531], [3.845, 8.242, 6.099], [9.301, 0.424, 6.497], [4.902, 8.345, 10.035], [4.896, 7.31, 8.809], [1.675, 0.043, 8.685], [8.517, 4.153, 8.187], [9.757, 8.275, 7.23], [2.667, 0.768, 7.648], [8.417, 10.151, 10.29], [7.159, 2.408, 10.878], [3.179, 1.744, 15.182], [6.628, 7.547, 6.385], [4.375, 5.878, 9.42], [2.531, 0.128, 11.727], [4.066, 2.109, 9.794], [6.77, 9.404, 12.848], [4.367, 3.67, 6.102], [4.439, 8.17, 11.582], [9.84, 9.569, 10.862], [10.011, 5.516, 11.539], [8.416, 5.069, 11.133], [1.052, 7.704, 11.534], [2.022, 5.938, 5.934], [6.277, 7.185, 7.952], [7.357, 9.464, 11.307], [3.202, 4.806, 5.967], [3.911, 0.792, 6.637], [8.727, 9.536, 7.148], [6.54, 2.69, 9.382], [3.847, 7.892, 7.703], [0.188, 8.982, 12.165], [3.892, 2.138, 5.679], [4.679, 3.568, 7.691], [0.535, 7.675, 8.037], [0.061, 2.708, 6.228], [8.116, 3.528, 11.551], [7.195, 4.681, 5.729], [7.486, 8.92, 6.317], [1.434, 8.998, 8.281], [0.747, 5.16, 5.217], [7.622, 8.748, 14.04], [3.81, 9.864, 5.856], [10.436, 6.964, 9.348], [8.188, 1.195, 10.704], [5.738, 8.134, 12.505], [3.854, 4.108, 11.458], [7.202, 4.192, 7.267], [10.064, 4.243, 5.879], [7.453, 6.036, 11.89], [3.491, 5.51, 10.738], [5.148, 2.332, 8.62], [7.341, 6.294, 5.668], [0.371, 0.977, 8.484], [4.238, 2.53, 11.346], [2.174, 0.146, 10.179], [2.702, 7.331, 5.344], [9.688, 4.899, 7.33], [8.979, 2.593, 8.304], [5.714, 4.137, 5.251], [1.902, 5.48, 10.403], [5.791, 2.339, 11.778], [8.348, 5.015, 9.52], [9.943, 1.676, 7.352], [3.726, 6.726, 11.789], [5.21, 1.019, 7.633], [3.589, 9.454, 11.99], [10.126, 0.567, 23.695], [8.273, 9.129, 17.834], [10.148, 4.108, 19.996], [1.377, 2.96, 21.679], [3.129, 4.378, 22.161], [1.377, 1.715, 23.267], [8.383, 6.96, 23.27], [10.081, 5.34, 18.308], [6.629, 4.379, 22.16], [8.385, 2.622, 19.521], [6.602, 1.596, 19.699], [8.411, 7.964, 19.553], [3.114, 6.987, 16.584], [3.068, 0.013, 18.346], [3.3, 6.814, 19.846], [8.388, 8.209, 21.688], [8.346, 4.018, 18.056], [1.378, 5.488, 21.88], [10.13, 9.624, 22.173], [1.38, 8.21, 21.687], [1.262, 2.682, 19.464], [0.729, 3.643, 17.677], [10.133, 8.256, 23.65], [3.128, 8.258, 23.643], [8.378, 1.713, 23.265], [3.126, 3.01, 23.636], [10.238, 9.63, 16.162], [6.754, 5.295, 18.493], [10.127, 3.009, 23.641], [4.878, 0.24, 21.877], [1.46, 6.074, 18.395], [10.081, 6.8, 19.808], [6.69, 9.369, 19.972], [4.853, 9.178, 18.216], [5.013, 7.88, 19.711], [3.407, 5.424, 18.278], [4.88, 5.492, 21.872], [5.095, 4.072, 18.173], [6.626, 3.009, 23.631], [3.054, 4.088, 19.848], [3.126, 9.626, 22.17], [6.582, 0.122, 18.228], [3.133, 5.815, 23.689], [6.736, 4.089, 20.09], [8.38, 0.236, 21.881], [10.479, 6.999, 16.221], [2.969, 1.576, 19.733], [10.153, 1.514, 19.668], [3.128, 0.57, 23.692], [8.371, 1.154, 17.952], [1.376, 0.238, 21.882], [4.876, 2.966, 21.677], [6.628, 9.627, 22.169], [8.393, 6.554, 17.928], [6.63, 5.816, 23.688], [4.76, 1.203, 18.069], [8.384, 2.96, 21.679], [8.381, 5.489, 21.877], [10.067, -0.024, 18.136], [4.798, 2.639, 19.544], [4.877, 1.715, 23.261], [4.881, 6.962, 23.267], [10.129, 5.814, 23.693], [10.13, 4.375, 22.165], [3.072, 4.292, 16.558], [1.38, 6.961, 23.272], [1.383, 8.973, 18.085], [6.631, 8.258, 23.641], [3.076, 9.337, 20.046], [4.879, 8.214, 21.685], [6.626, 0.569, 23.69], [1.445, 7.727, 19.66], [1.372, 1.172, 17.713], [3.091, 9.806, 16.355], [8.627, 8.009, 15.888], [1.366, 4.336, 14.583], [1.209, 10.222, 12.565], [6.632, 6.536, 13.841], [5.937, 0.191, 13.329], [4.426, 8.739, 14.593], [1.44, 8.472, 15.969], [1.821, 2.893, 15.988], [4.591, 0.213, 14.878], [1.864, 7.209, 14.348], [4.81, 5.563, 14.402], [10.029, 9.367, 19.902], [5.956, 10.255, 16.237], [8.553, 6.217, 14.778], [6.746, 6.764, 19.937], [3.017, 5.671, 14.973], [4.894, 8.165, 16.408], [10.459, 6.15, 13.937], [10.061, 8.331, 13.467], [6.66, 7.398, 16.039], [5.128, 6.576, 18.04]]}, "run_times": ["melt and quench of 2 cells with the learned potential PET-MAD, 64 runs (167 atoms): 2,131 to 6,857 s each on 4 vCPUs (AMD EPYC, Intel Xeon).", "r²SCAN relaxation, 127 runs (167 atoms): 118 to 1,053 s each on 16 vCPUs (AMD EPYC, Intel Xeon).", "HSE06 single point, 4 runs (167 atoms): 379 to 1,100 s each on 16 vCPUs (AMD EPYC)."]}